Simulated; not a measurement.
{"formula": "TaGe2", "space_group": "P6_222", "property": "dilute substitutional solute", "of": {"solute": "W"}, "method": {"name": "r²SCAN supercell, relaxed in a fixed cell and corrected for its strain", "program": "dft", "known_error": "In pure non-magnetic metals, plain r²SCAN missed 22 measured heats of solution by 0.13 eV on average and up to 0.5, 32 changes of volume by 0.6 Å³ and up to 3.8, with transition metals' the worst, and 18 bindings with a vacancy by 0.07 eV and up to 0.2, and all three heats at saturation were 0.3 to 0.7 eV too high; no compound was checked."}, "notes": ["One atom of W took the place of one of Ta or Ge in a supercell of 72 atoms that repeats every 9.9 Å, and the atoms were relaxed in the fixed cell. Each of two unlike sites was calculated.", "The values leave out spin–orbit coupling."], "values": {"replaces": "Ta", "heat_of_solution_from_its_element_eV": 0.55, "chemical_potential_of_the_replaced_atom_for_that_heat_from_its_element_eV": -0.67, "heat_of_solution_at_saturation_eV": 0.55, "change_of_volume_Å3_per_solute_atom": -2.7}, "structure": {"cell": {"a": 4.97, "c": 6.744}, "sites": [["Ta", "3c", 0.5, 0, 0], ["Ge", "6i", 0.1636, 0.3272, 0]], "relaxed_in": "r²SCAN", "starting_structure": "a measured one from the Crystallography Open Database"}, "ground_state": {"method": "r²SCAN", "program": "dft", "energy_above_hull_meV_per_atom": 26, "magnetic_order": "none"}, "notes_on_the_results": {"notes": ["Its heat of solution on Ta is 0.55 eV, counted from bcc W (space group Im-3m). By these energies the host lies above a mixture of other phases, and so can't grow in equilibrium. The conditions that those would set stand in for its growth, with a chemical potential, counted from the element at 0 K, of −0.67 eV for Ta. The heat would be 1.86 eV on Ge. None of the compounds of W that were calculated would form first in that growth, so the heat at saturation is the same. The higher the heat at saturation, the less dissolves. The host lies 26 meV per atom above its competing phases of other formulas, and is taken as level with them for the chemical potentials, which is a convention: setting them by the host and some of those phases could move a heat by many times that much.", "With the W on Ta, relaxing moves the nearest atoms: 10 Ge by 0.02 Å inwards. The W stays on the site, and as nearest neighbours has 10 Ge at 2.65 to 2.87 Å. By the cell's stress and the host's bulk modulus, each atom of W would shrink the crystal by 2.7 Å³, or 17% of a mean atom's volume. The W has next to no moment.", "On Ge the W would change the volume by +4.0 Å³, and has 5 Ge at 2.68 to 2.90 Å and 5 Ta at 2.69 to 2.92 Å.", "No site between the atoms was calculated. Each cell was relaxed again after the W had been pushed 0.3 Å off its place, so that no symmetry could hold it. That gained no more than 0.02 eV. A lower form may still have been missed. Zero-point motion and the entropy of vibrations are left out."]}, "run_times": {"this_property": ["Choice of a supercell: 2 s on 16 vCPUs (AMD EPYC).", "r²SCAN single point (9 atoms, 1,440 k-points): 32 s on 4 vCPUs (AMD EPYC).", "r²SCAN single point, 2 runs (9 atoms, 1,440 k-points): 25 s each on 4 vCPUs (AMD EPYC).", "r²SCAN single point, 4 runs (72 atoms): from 94 s (18 k-points, spin-polarised) to 4.7 min (180 k-points) on 16 vCPUs (AMD EPYC), summing to 11 min.", "r²SCAN relaxation in a fixed cell, 6 runs (72 atoms, 18 k-points): from 53 s (4 steps) to 2.0 min (6 steps) on 16 vCPUs (AMD EPYC), summing to 8.4 min.", "Together these used 5.3 vCPU-hours.", "Its runs, timed or not, include those on the perfect crystal, but not any shared ones behind its elements' energies and its competing phases."]}}